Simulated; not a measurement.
{"film": "Rh", "face": "Rh(100)", "precursor": "RhCp(CO)2", "co_reactants": ["H2O"], "abbreviations": {"CpH": "cyclopentadiene, C5H6", "Cp": "cyclopentadienyl, C5H5"}, "about": "A calculated cycle of thermal atomic layer deposition (ALD), in growth on one face of the film itself, so it says nothing of nucleation on another material. Its values are calculated, and use a measurement only where they say so. The precursor and the process may never have been tried, and volatility wasn't calculated. * marks an adsorbed species, (g) a gas and (s) a solid. Formulas show which atoms are joined, and no multiple bonds.", "caveat": "In rev-vdW-DF2's tests of this slab with Cl, CO and an adatom, a finer k-mesh than the energies' moved an energy of adsorption by up to 0.01 eV (0.6%), a wider cell (where the site was the same) by 0.007 eV (0.4%), and more held layers by 0.02 eV (1.1%), where the percentages are of those energies' mean size.", "series": ["Thermal ALD on Rh(100) with H2O, in which the metal's precursor changes", "Thermal ALD on Rh(100) from RhCp(CO)2, in which the co-reactant changes", "Thermal ALD from RhCp(CO)2 and H2O, in which the film or its face changes"], "conditions": "RhCp(CO)2 at 10 Pa for 2 s, then H2O at 100 Pa for 10 s, each followed by 5 s in vacuum.", "method": {"slab": "The slab was cut from the crystal at rev-vdW-DF2's lattice (a = 3.811 Å), and is 7.6 Å thick, with its lowest 60% of atoms held. In rev-vdW-DF2 its surface energy is 14% above that of the lowest face that was tried, (111).", "dft": "Plane-wave PAW DFT in our DFT code. Each adsorbed fragment and each step was calculated alone on a slab about 11 to 14 Å wide. Learned potentials proposed poses and paths, and rev-vdW-DF2 gave the structures and the adsorbates' harmonic vibrations. r²SCAN+rVV10, optB88-vdW and RPBE are single points on those. optB88-vdW is close kin to rev-vdW-DF2, so their agreement shows little. RPBE has no dispersion, and can leave a molecule unbound on those structures, which acts as a false barrier to its landing, so its kinetics means little for bulky precursors.", "network": "The steps were listed by rule: the loss of each ligand, the scissions of small fragments, chosen transfers of H and of ligands, and the ways to volatile products. A step outside that list may be faster. A metal complex or silane that any of our cycles doses is taken only in the pose in which it lands, even where a step makes it on the face. Some have a form that is lower by 0.2 to about 2 eV, so such a step can be far too slow. A larger ligand breaks down only by the one or two routes that a rough search with the learned potential PET-MAD found easiest, and takes H in one order. That choice matters: for one Ru precursor, adding other cycles' carbon fragments cut the growth 7 to 600 times, and the precursor's own deposition thousands of times.", "rates": "Harmonic transition-state theory, on the adsorbates' own modes less a saddle's lowest, with those under 50 cm⁻¹ raised to that, and ideal gases with their full entropy. There's no tunnelling, and equivalent paths count once. Diffusion and a molecule's landing in its adsorbed state are assumed to have no barrier. An atom joins or leaves a solid, with no barrier, as a bare adatom. On a flat face a lone one usually lies well above the solid, so the last ligand may leave more easily at a real step or island. A metal atom can also do so with one of the face's O, as at a kink, and in a further run with one halogen. Either can give etching, which may or may not be real. Where DFT's layers of a compound film's own elements, or of Al or Zn, gather into islands, atoms also pass straight between those and the solids, which can speed etching as well as growth, though a step's values are a lone adatom's. Other atoms first have to leave theirs.", "simulation": "Our own mean-field rate equations, with 15 sites a nm² and nothing fitted to measurements, ran from the clean face for up to 100 cycles. Residues can go on building up for thousands, so even a growth that isn't marked as still changing may later fall, or stop. By-products never return, one with a metal, Si or B but no C or H leaves no faster than its vapour pressure in that functional allows (where it isn't also a reactant, and the calculated solids and 100 Pa of O2 can make it up; RPBE's is often many powers of ten above the others', and can give false etching), and the face keeps its structure. In a cycle, residues stay on top and block the face, and a solid that their chemical potentials favour is only noted. The precursor was also run by itself, on the steps that all its cycles on this face share, and once more with its metal's carbides, nitrides, oxides and phosphides free to grow and one atomic layer of the film within reach. Any carbon of its own can also become graphite, with no barrier, in a third such run, and in no other. In those three its own O, and its N except on a nitride, are crowded as its other fragments are. No other solid has a surface of its own, so the model can miss the growth of an oxide that ends a real window. The cycles ended sooner only where they repeated exactly, or were very slow to integrate. Any others are marked as still changing if their deposit varied by over 5% plus 0.005 atoms a nm² in the last 30, unless they swing. A swing's mean can depend on the time steps. Bare foreign adatoms that are under 1e-20 a site name no solid, unless the face also holds islands of them, or bare carbon chains.", "crowding": "A fragment's binding weakens as in DFT's layers of it, or of one with the same two or more atoms other than H, and steeply beyond the densest, which a small cell can make too sharp for a large ligand. Any other, and NH3, is raised by the layer's spreading pressure times its van der Waals footprint, and if it's volatile by at most its binding. Any attraction in DFT's layers is left out, unless single atoms gather into islands. A gas with a calculated vapour pressure counts as volatile above 1e-4 Pa, a sharp switch that can itself start or stop the growth. Only this cycle's own layers lend their curves, so another cycle on this face may crowd the same fragment differently. A molecule that may lie on top of the layer takes almost no room, so one that evaporates slowly can pile up past a layer. A metal complex's saddle is raised as its reactants are, and any other by the mean of its two sides. There are no hydrogen bonds between unlike species, so NH3 and H2O are hindered too much. In 5678 of our rev-vdW-DF2 calculations of a fragment or a saddle in a layer of another, made after this rule was chosen, the mean rise was 0.52 eV, and 0.80 eV by this rule, whose mean error was 0.50 eV (77% of the rises' mean size). 40% of those layers were of O, CO, Cl or F, and 75% on pure metals. A full layer can jam, since a step's products need their whole size in it, which can give a false lack of growth. Growth can be very sensitive to those sizes: making one residue 7% smaller cut one cycle's a hundredfold, and giving fragments that differ only in H their own sizes, in place of one, moved some onsets by over 200 K, in several functionals alike. The model also assumes that H crowds only H, that bare metal atoms crowd only each other, that a co-reactant's own O, N, halogen, Si, B, Al or Zn species crowd only each other (but for O beside a halide or oxide precursor), and that all the rest crowd each other. In DFT's layers those groups do crowd each other. The assumption stands in for a real layer's defects and for reactions on top of it, so the groups' amounts can add up to more than a real face holds. One further run has a single group. Where a layer was calculated in two cells, and its lone fragment binds more strongly in the wider one than in the narrower, that gain is left out, as is any smaller repulsion."}, "checks_against_measurements": ["This model missed our pass mark against published processes (70% of each outcome right, and temperatures within 50 K, better than guessing their median and 75% in order). So did an earlier version, whose cases guided its changes. It ran at its own doses, on flat faces, and is fitted to no case, but wasn't built blind to any. Growth counted, self-limited or not, at any temperature that the paper tried, unless one foreign solid stayed favoured. The figures are rev-vdW-DF2's. Its new cases are too few for a pass. Of 6 processes that grew the metal, it grew it in 3, but all of those are just old cases with one more dose. In 6 that grew an oxide or a nitride, it grew no metal, but nothing else either. For 7 precursors, its temperatures of decomposition were a mean 219 K from the published ones (42% of the absolute temperature; +162 K with its sign), or 120 K (23%; +40 K) if their carbon can become graphite, against 85 K for guessing their median. Many of the published ones are only upper bounds, and one is disputed. On the old cases, which are no test of the changes, it grew the metal in 19 of the 24 that did (RPBE in 4, and rev-vdW-DF2 in 2 if every adsorbate crowds every other), and wrongly in 3 of the 11 that didn't. It was off by 78 K (16%; +58 K) in 18 lowest reported temperatures of growth, against 47 K for guessing, and by 267 K (50%; +255 K) in 8 of decomposition, or 126 K (24%; +37 K) with graphite, against 86 K. Temperatures outside 50 to 650 °C count as those ends, and without graphite 9 of the 15 precursors didn't decompose below 650 °C. Most of the processes that grew the metal burn the ligands of Ru, Rh or Ir, and none confirms the model's growth from a chloride, or of a silicide or an aluminide.", "The model also missed our pass mark on published processes for Co, Cu, Ni, Pt, W and four nitrides, with no silicide or aluminide among them. They were listed beforehand, but the model was then changed after runs on closely related cycles, and a few weren't calculated. In rev-vdW-DF2 it grew the metal in 13 of 15 that did (7 if every adsorbate crowds every other, and 4 in RPBE), though two of those were only a Cu precursor's own decomposition. The count stayed at 13 until more of nitrogen's steps were added, which made it 14, but that came after these results had been seen, so the gain is no test. It grew the metal in just 2 of 12 more that had been set aside as poorer tests. It grew a conducting nitride in 2 of 10 that did, and only from 450 °C. Of 28 that gave an oxide, another nitride or nothing, it wrongly grew the conductor in 11 (4 with that crowding), and nothing in 14. With O₂ or O₃ as the only co-reactant, all 12 processes of Co, Cu, Ni and W really gave oxides, but it gave the metal in 7. It was off by a mean 122 K (23% of the absolute temperature; +89 K with its sign) in 11 lowest reported temperatures of growth, most of all on the nitrides, against 79 K for guessing their median. In 11 temperatures of decomposition, many only bounds and none on Cu or Ni, it was off by 264 K (51%; +264 K), or 135 K (26%; +84 K) with graphite, against 66 K. Those figures count as 650 °C the 2 that didn't grow below that, and the 7 that didn't decompose (1 with graphite).", "Against the tabulated enthalpies of 26 whole reactions of 12 precursors (halides, carbonyls and RuO₄), for each molecule of precursor, the mean absolute error was 1.57 eV (47% of the mean size) in rev-vdW-DF2, 1.59 (47%) in r²SCAN+rVV10, 1.94 (57%) in optB88-vdW and 1.76 (52%) in RPBE. Every one was too far uphill in every method, so the methods' spread doesn't show this error. VASP repeated three of them in all but RPBE, and was a further 0.05 to 0.36 eV uphill (2% to 13% of the error). In rev-vdW-DF2, 93 differences between them of over 0.3 eV (5.1 on average) were 15% off, and 95% had the right sign. So rev-vdW-DF2 missed our pass mark (0.5 eV and 15%). For 3 that burn two precursors' ligands, the mean absolute error was 5.53 eV (8.9% of the mean size) in rev-vdW-DF2, 4.46 (7.1%) in r²SCAN+rVV10, 5.67 (9.1%) in optB88-vdW and 4.88 (7.8%) in RPBE. So rev-vdW-DF2 missed our pass mark (the same).", "Against 15 barriers of small molecules on Ru, Rh, Ir and NiAl, derived from measurements (three are those of functionals that match molecular beams, one of them RPBE), the mean absolute error was 0.41 eV (46% of the mean size) in rev-vdW-DF2, 0.50 (55%) in r²SCAN+rVV10, 0.35 (39%) in optB88-vdW and 0.16 (18%) in RPBE. On average rev-vdW-DF2 put the 7 from the gas 0.56 eV (77%) too low, the 5 splittings on the surface 0.29 eV (31%) too low and the 3 recombinations 0.28 eV (22%) too high. In rev-vdW-DF2, 29 differences between them of over 0.2 eV (0.87 on average) were 58% off, and 86% had the right sign. So rev-vdW-DF2 missed our pass mark (0.2 eV and 25%, with differences under 50% off and 85% right in sign). RPBE met it. Trends between faces are barely tested. No measured case had a halogen, a precursor or a large ligand, or was on Mo or a silicide.", "Against 9 binding energies of H, O and small molecules on Ru, Rh and Ir, derived from measurements, the mean absolute error was 0.33 eV (29% of the mean size) in rev-vdW-DF2, 0.49 (43%) in r²SCAN+rVV10, 0.33 (29%) in optB88-vdW and 0.29 (25%) in RPBE. In rev-vdW-DF2, all of them were too strong. RPBE's error is mostly that of NH₃ and two alkanes, which it binds too weakly or not at all. In rev-vdW-DF2, 7 differences between them of over 0.2 eV (0.61 on average) were 25% off, and 100% had the right sign. So rev-vdW-DF2 missed our pass mark (0.2 eV and 25%, with differences under 50% off and 85% right in sign). Trends between faces are barely tested. No measured case had a halogen, a precursor or a large ligand, or was on Mo or a compound."], "this_network": {"fragments": 80, "steps": {"with a saddle": 111, "with no saddle on their lowest proposed path": 1, "with an estimated top": 1}, "layers": 12}, "how_steps_are_given": "Each functional's list is the reaction energy and the barrier (electronic, in eV), and log10 of the rate constant per second at 200, 300 and 400 °C. All are for the bare face, and count from reactants that lie apart, so crowding changes them. A rate is the constant times each reactant's coverage, and a landing's is for one site at its dose's pressure. The bonds and the prefactor are rev-vdW-DF2's, and the prefactor goes with the electronic barrier at 300 °C. The lists of fastest steps rank only scissions, chosen transfers and desorption, and not additions or most other reverse steps, which may be faster.", "cycle": {"simulation": "rev-vdW-DF2's at 325 °C", "outcome": "self-limited growth", "its last cycle's balance for each Rh atom, to two figures, without traces but with side reactions, which an endless supply of gas can make huge": "RhCp(CO)2(g) + 10 H2O(g) → Rh(s) + 0.13 CpH(g) + 5.8 CO2(g) + 0.6 CO(g) + 12 H2(g)", "route": "One closed route along that cycle's net flows, for one unit of Rh. Others run beside it, so its net reaction needn't be the balance.", "net": {"reaction": "RhCp(CO)2(g) + 12 H2O(g) → Rh(s) + 7 CO2(g) + 29/2 H2(g)", "electronic energy, and free energy at 200, 300 and 400 °C with each gas at 1 bar, in eV": {"rev-vdW-DF2": [3.73, -2.8, -3.64, -4.52], "r²SCAN+rVV10": [4.83, -1.69, -2.53, -3.41], "optB88-vdW": [3.13, -3.39, -4.23, -5.11], "RPBE": [3.54, -2.98, -3.82, -4.7]}, "agreement": "The functionals agree on the sign at 300 °C, where they differ by up to 1.70 eV, or 48% of its mean size.", "by_other_methods": {"about": "Enthalpy at 298 K, partly from measurement. The gases and the solid's free atoms are in each method, in Gaussians, with rev-vdW-DF2's vibrations. The atoms condense by their elements' measured enthalpies of sublimation (CRC Handbook, 2000), and a compound forms from its elements in rev-vdW-DF2. It has no spin–orbit coupling, whose lowering of a heavy atom would put deposition further downhill. No rate or simulation uses it. Against the tabulated enthalpies of 12 reductions of gaseous halides and oxides by H₂, the mean absolute error was 0.46 eV (20% of the mean size) in ωB97M-V, 0.55 (23%) in ωB97M(2) and 0.35 (15%) in CCSD(T). So ωB97M-V missed our pass mark (0.5 eV and 15%). On the 26 reactions by which the slabs' methods were checked, the mean absolute error was 0.72 eV (21% of the mean size) in ωB97M-V, 0.85 (25%) in ωB97M(2) and 0.32 (9.4%) in CCSD(T). On the 3 that burn ligands, the mean absolute error was 1.68 eV (2.7% of the mean size) in ωB97M-V, 1.68 (2.7%) in ωB97M(2) and 0.32 (2.1%) in CCSD(T) (on the 1 that gave a value). No scored case had Rh or Ir.", "enthalpy_at_25_°C_eV": {"CCSD(T)": 3.58, "ωB97M-V": 3.04, "ωB97M(2)": 3.31}}}, "doses": [{"dose": "RhCp(CO)2", "sum": "RhCp(CO)2(g) + 2 O* → Rh(s) + CHCCHC* + 2 CO2(g) + 3/2 H2(g) + C*", "steps": [{"step": "RhCp(CO)2(g) → RhCp(CO)2*", "rev-vdW-DF2": [-4.12, 0.0, 3.7, 3.7, 3.7], "r²SCAN+rVV10": [-4.75, 0.0, 3.7, 3.7, 3.7], "optB88-vdW": [-3.96, 0.0, 3.7, 3.7, 3.7], "RPBE": [-1.67, 0.0, 3.7, 3.7, 3.7]}, {"step": "RhCp(CO)2* → RhCp(CO)* + CO*", "rev-vdW-DF2": [-0.39, 0.14, 11.5, 11.7, 11.9], "r²SCAN+rVV10": [-0.48, 0.13, 11.5, 11.8, 11.9], "optB88-vdW": [-0.39, 0.14, 11.4, 11.7, 11.9], "RPBE": [-0.35, 0.15, 11.4, 11.7, 11.9], "bonds_at_the_saddle": "Rh–C 2.53 Å", "log10_prefactor": 13.0}, {"step": "RhCp(CO)* → Rh(Cp)* + CO*", "rev-vdW-DF2": [0.03, 0.08, 11.9, 12.1, 12.2], "r²SCAN+rVV10": [0.18, 0.18, 11.4, 11.7, 11.9], "optB88-vdW": [-0.09, 0.05, 12.2, 12.3, 12.4], "RPBE": [-0.85, 0.0, 12.7, 12.7, 12.8], "bonds_at_the_saddle": "Rh–O 2.84 Å", "log10_prefactor": 12.8}, {"step": "Rh(Cp)* → Rh* + (Cp)*", "rev-vdW-DF2": [-0.43, 0.63, 5.9, 6.9, 7.6], "r²SCAN+rVV10": [-0.52, 0.53, 6.9, 7.7, 8.3], "optB88-vdW": [-0.39, 0.69, 5.3, 6.4, 7.2], "RPBE": [0.15, 1.29, -1.1, 1.1, 2.7], "bonds_at_the_saddle": "Rh–C 3.10 Å", "log10_prefactor": 12.4}, {"step": "(Cp)* → CHCHCHCHCH*", "rev-vdW-DF2": [0.54, 1.02, 2.1, 3.9, 5.2], "r²SCAN+rVV10": [0.43, 1.01, 2.1, 3.9, 5.2], "optB88-vdW": [0.61, 1.06, 1.7, 3.6, 4.9], "RPBE": [0.67, 1.07, 1.6, 3.5, 4.8], "bonds_at_the_saddle": "C–C 2.03 Å", "log10_prefactor": 12.8}, {"step": "CHCHCHCHCH* → CHCHCCHCH* + H*", "rev-vdW-DF2": [-0.42, 0.14, 12.4, 12.6, 12.7], "r²SCAN+rVV10": [-0.47, 0.14, 12.5, 12.6, 12.7], "optB88-vdW": [-0.42, 0.17, 12.1, 12.3, 12.5], "RPBE": [-0.39, 0.18, 12.0, 12.2, 12.4], "bonds_at_the_saddle": "C–H 1.53 Å", "log10_prefactor": 13.8}, {"step": "CHCHCCHCH* → CHCHCCHC* + H*", "rev-vdW-DF2": [0.38, 0.99, 3.9, 5.5, 6.7], "r²SCAN+rVV10": [0.3, 0.96, 4.2, 5.8, 6.9], "optB88-vdW": [0.46, 1.07, 3.0, 4.8, 6.1], "RPBE": [0.43, 1.03, 3.4, 5.2, 6.4], "bonds_at_the_saddle": "C–H 1.59 Å", "log10_prefactor": 14.2}, {"step": "CHCHCCHC* → CHCCHC* + CH*", "rev-vdW-DF2": [-0.61, 0.96, 4.0, 5.7, 6.8], "r²SCAN+rVV10": [-0.67, 1.0, 3.6, 5.3, 6.5], "optB88-vdW": [-0.46, 1.14, 2.1, 4.1, 5.5], "RPBE": [-0.57, 1.03, 3.3, 5.1, 6.3], "bonds_at_the_saddle": "C–C 1.71 Å", "log10_prefactor": 14.1}, {"step": "CO* + O* → CO2*", "times": "2", "rev-vdW-DF2": [0.68, 0.94, 2.1, 3.9, 5.1], "r²SCAN+rVV10": [0.67, 1.07, 0.8, 2.8, 4.1], "optB88-vdW": [0.71, 0.95, 2.0, 3.8, 5.0], "RPBE": [0.76, 0.96, 2.0, 3.7, 5.0], "bonds_at_the_saddle": "O–C 1.75 Å", "log10_prefactor": 12.1}, {"step": "CO2* → CO2(g)", "times": "2", "rev-vdW-DF2": [0.43, 0.43, 11.8, 12.6, 13.1], "r²SCAN+rVV10": [0.75, 0.75, 8.4, 9.8, 10.7], "optB88-vdW": [0.4, 0.4, 12.2, 12.9, 13.1], "RPBE": [-0.47, 0.0, 13.0, 13.1, 13.1], "log10_prefactor": 16.4}, {"step": "CH* → C* + H*", "rev-vdW-DF2": [-0.2, 0.64, 7.6, 8.6, 9.3], "r²SCAN+rVV10": [-0.31, 0.61, 8.0, 9.0, 9.6], "optB88-vdW": [-0.14, 0.74, 6.7, 7.8, 8.7], "RPBE": [-0.11, 0.73, 6.7, 7.9, 8.7], "bonds_at_the_saddle": "C–H 1.39 Å", "log10_prefactor": 14.3}, {"step": "2 H* → H2*, with no saddle by assumption", "times": "3/2", "note": "Many starts of H2* fell apart as they relaxed on the learned potential PET-MAD, so the simulation lets it split and rejoin with no saddle, beside any path that has one. DFT didn't test that.", "reaction_energy_eV": {"rev-vdW-DF2": 0.99, "r²SCAN+rVV10": 1.2, "optB88-vdW": 0.89, "RPBE": 0.8}}, {"step": "H2* → H2(g)", "times": "3/2", "rev-vdW-DF2": [0.05, 0.05, 11.3, 11.2, 11.2], "r²SCAN+rVV10": [0.08, 0.08, 11.0, 11.0, 11.0], "optB88-vdW": [0.07, 0.07, 11.1, 11.1, 11.1], "RPBE": [-0.05, 0.0, 12.4, 12.1, 11.9], "log10_prefactor": 11.7}, {"step": "Rh* → Rh(s)", "reaction_energy_eV": {"rev-vdW-DF2": -0.83, "r²SCAN+rVV10": -0.84, "optB88-vdW": -0.76, "RPBE": -0.67}}]}, {"dose": "H2O", "sum": "CHCCHC* + 12 H2O(g) + C* → 5 CO2(g) + 13 H2(g) + 2 O*", "steps": [{"step": "CHCCHC* → CHCCH* + C*", "rev-vdW-DF2": [-0.34, 0.83, 4.8, 6.3, 7.3], "r²SCAN+rVV10": [-0.46, 0.79, 5.1, 6.6, 7.6], "optB88-vdW": [-0.3, 0.9, 4.0, 5.6, 6.8], "RPBE": [-0.29, 0.9, 4.0, 5.6, 6.8], "bonds_at_the_saddle": "C–C 1.89 Å", "log10_prefactor": 13.5}, {"step": "CHCCH* → CHC* + CH*", "rev-vdW-DF2": [-0.73, 0.86, 4.3, 5.8, 6.9], "r²SCAN+rVV10": [-0.85, 0.86, 4.3, 5.8, 6.9], "optB88-vdW": [-0.63, 0.95, 3.4, 5.1, 6.3], "RPBE": [-0.68, 0.93, 3.6, 5.2, 6.4], "bonds_at_the_saddle": "C–C 1.79 Å", "log10_prefactor": 13.4}, {"step": "H2O(g) → H2O*", "times": "12", "rev-vdW-DF2": [-0.52, 0.0, 5.3, 5.2, 5.2], "r²SCAN+rVV10": [-0.65, 0.0, 5.3, 5.2, 5.2], "optB88-vdW": [-0.53, 0.0, 5.3, 5.2, 5.2], "RPBE": [-0.12, 0.0, 4.3, 4.3, 4.4]}, {"step": "CHC* → CH* + C*", "rev-vdW-DF2": [-0.84, 1.13, 1.2, 3.2, 4.6], "r²SCAN+rVV10": [-0.97, 1.11, 1.4, 3.4, 4.8], "optB88-vdW": [-0.72, 1.21, 0.3, 2.5, 4.0], "RPBE": [-0.74, 1.21, 0.4, 2.5, 4.1], "bonds_at_the_saddle": "C–C 1.92 Å", "log10_prefactor": 13.1}, {"step": "CH* → C* + H*", "times": "2", "values": "as above"}, {"step": "2 H* → H2*, with no saddle by assumption", "times": "13", "values": "as above"}, {"step": "H2* → H2(g)", "times": "13", "values": "as above"}, {"step": "CO2* → CO2(g)", "times": "5", "values": "as above"}, {"step": "H2O* + O* → 2 OH*", "times": "12", "rev-vdW-DF2": [-0.34, 0.0, 11.4, 11.2, 11.1], "r²SCAN+rVV10": [-0.41, 0.0, 11.3, 11.2, 11.0], "optB88-vdW": [-0.37, 0.0, 11.6, 11.4, 11.2], "RPBE": [-0.29, 0.0, 10.9, 10.8, 10.7], "bonds_at_the_saddle": "O–H 1.03 Å, H–O 1.56 Å", "log10_prefactor": 11.2}, {"step": "OH* → H* + O*", "times": "24", "rev-vdW-DF2": [0.03, 0.86, 5.6, 6.9, 7.8], "r²SCAN+rVV10": [-0.03, 0.95, 4.7, 6.1, 7.2], "optB88-vdW": [0.06, 0.92, 5.0, 6.4, 7.4], "RPBE": [0.17, 0.95, 4.6, 6.1, 7.1], "bonds_at_the_saddle": "O–H 1.44 Å", "log10_prefactor": 14.5}, {"step": "C* + O* → CO*", "times": "5", "rev-vdW-DF2": [-0.24, 1.76, -6.1, -2.8, -0.5], "r²SCAN+rVV10": [-0.05, 1.95, -8.1, -4.5, -2.0], "optB88-vdW": [-0.37, 1.76, -6.1, -2.8, -0.5], "RPBE": [-0.64, 1.67, -5.1, -2.0, 0.2], "bonds_at_the_saddle": "C–O 1.87 Å", "log10_prefactor": 12.6}, {"step": "CO* + O* → CO2*", "times": "5", "values": "as above"}]}]}, "competing_reactions": {"fastest_steps_of_each_reactant_and_ligand": {"RhCp(CO)2*": [{"step": "RhCp(CO)2* → RhCp(CO)* + CO*", "values": "as above"}, {"step": "RhCp(CO)2* → Rh(CO)2* + (Cp)*", "rev-vdW-DF2": [-0.82, 10.1, 10.6, 11.0], "r²SCAN+rVV10": [-0.84, 0.31, 9.7, 10.3, 10.8], "optB88-vdW": [-0.89, 0.16, 11.3, 11.6, 11.9], "RPBE": [-1.09, 0.03, 12.6, 12.7, 12.8], "bonds_at_the_saddle": "Rh–C 2.49 Å", "log10_prefactor": 13.0}, {"step": "RhCp(CO)2* → Rh(cyclo[CCHCHCHCH])(CO)2* + H*", "rev-vdW-DF2": [-0.58, 0.5, 9.0, 9.7, 10.3], "r²SCAN+rVV10": [-0.66, 0.47, 9.2, 9.9, 10.5], "optB88-vdW": [-0.58, 0.53, 8.6, 9.4, 10.0], "RPBE": [-0.64, 0.37, 10.3, 10.8, 11.2], "bonds_at_the_saddle": "C–H 1.54 Å", "log10_prefactor": 14.1}, {"step": "RhCp(CO)2* → RhCp(CO)2(g)", "rev-vdW-DF2": [4.12, 4.12, -25.5, -17.8, -12.4], "r²SCAN+rVV10": [4.75, 4.75, -32.2, -23.3, -17.1], "optB88-vdW": [3.96, 3.96, -23.8, -16.4, -11.2], "RPBE": [1.67, 1.67, 0.6, 3.8, 6.0], "log10_prefactor": 18.4}], "H2O*": [{"step": "H2O* + O* → 2 OH*", "values": "as above"}, {"step": "H2O* → H2O(g)", "rev-vdW-DF2": [0.52, 0.52, 9.7, 10.5, 11.0], "r²SCAN+rVV10": [0.65, 0.65, 8.3, 9.3, 10.0], "optB88-vdW": [0.53, 0.53, 9.6, 10.4, 10.9], "RPBE": [0.12, 0.12, 13.0, 13.1, 13.1], "log10_prefactor": 15.0}, {"step": "H2O* → OH* + H*", "rev-vdW-DF2": [-0.31, 0.62, 7.2, 7.9, 8.5], "r²SCAN+rVV10": [-0.44, 0.6, 7.4, 8.2, 8.7], "optB88-vdW": [-0.31, 0.66, 6.7, 7.6, 8.2], "RPBE": [-0.12, 0.86, 4.6, 5.8, 6.7], "bonds_at_the_saddle": "O–H 1.33 Å", "log10_prefactor": 13.4}], "(Cp)*": [{"step": "(Cp)* → CHCHCHCHCH*", "values": "as above"}, {"step": "(Cp)* → cyclo[CCHCHCHCH]* + H*", "rev-vdW-DF2": [0.83, 1.32, 0.3, 2.5, 4.1], "r²SCAN+rVV10": [0.79, 1.3, 0.5, 2.7, 4.2], "optB88-vdW": [0.85, 1.41, -0.7, 1.7, 3.4], "RPBE": [0.87, 1.39, -0.4, 1.9, 3.6], "bonds_at_the_saddle": "C–H 1.68 Å", "log10_prefactor": 14.1}], "CO*": [{"step": "CO* → CO(g)", "rev-vdW-DF2": [2.12, 2.12, -6.1, -2.3, 0.3], "r²SCAN+rVV10": [2.33, 2.33, -8.4, -4.2, -1.3], "optB88-vdW": [2.06, 2.06, -5.5, -1.8, 0.7], "RPBE": [1.66, 1.66, -1.3, 1.7, 3.7], "log10_prefactor": 16.3}, {"step": "CO* → C* + O*", "rev-vdW-DF2": [0.24, 2.0, -8.6, -5.0, -2.5], "r²SCAN+rVV10": [0.05, 2.01, -8.7, -5.1, -2.5], "optB88-vdW": [0.37, 2.13, -10.0, -6.1, -3.4], "RPBE": [0.64, 2.31, -11.9, -7.7, -4.8], "bonds_at_the_saddle": "C–O 1.87 Å", "log10_prefactor": 12.6}]}, "the_precursor_alone": {"about": "One dose and purge of the precursor on the clean face at 400 °C, in rev-vdW-DF2's simulation.", "gases_given_off_less_taken_up_per_nm2": {"CO(g)": 6.7, "H2(g)": 5.1, "RhCp(CO)2(g)": -3.3, "CpH(g)": 0.16}, "left_on_each_nm2": {"C*": 5.0, "CCHCHC*": 1.4, "CHCCHC*": 1.3}, "one_of_its_routes": "RhCp(CO)2(g) → Rh(s) + CHCCHC* + 2 CO(g) + 3/2 H2(g) + C*", "steps": [{"step": "RhCp(CO)2(g) → RhCp(CO)2*", "values": "as above"}, {"step": "RhCp(CO)2* → RhCp(CO)* + CO*", "values": "as above"}, {"step": "RhCp(CO)* → Rh(Cp)* + CO*", "values": "as above"}, {"step": "Rh(Cp)* → Rh* + (Cp)*", "values": "as above"}, {"step": "(Cp)* → CHCHCHCHCH*", "values": "as above"}, {"step": "CHCHCHCHCH* → CHCHCCHCH* + H*", "values": "as above"}, {"step": "CHCHCCHCH* → CHCHCCHC* + H*", "values": "as above"}, {"step": "CHCHCCHC* → CHCCHC* + CH*", "values": "as above"}, {"step": "CO* → CO(g)", "times": "2", "values": "as above"}, {"step": "CH* → C* + H*", "values": "as above"}, {"step": "2 H* → H2*, with no saddle by assumption", "times": "3/2", "values": "as above"}, {"step": "H2* → H2(g)", "times": "3/2", "values": "as above"}, {"step": "Rh* → Rh(s)", "values": "as above"}]}, "by_thermodynamics": {"about": "Each reactant's most favourable overall reaction by itself or with the film, whatever its rate, among the calculated solids and this network's gases, by rev-vdW-DF2's free energy at 300 °C.", "RhCp(CO)2": {"reaction": "RhCp(CO)2(g) → Rh(s) + 19/4 C(s) + CO2(g) + 5/4 CH4(g)", "electronic energy, and free energy at 200, 300 and 400 °C with each gas at 1 bar, in eV": {"rev-vdW-DF2": [-3.49, -3.92, -4.01, -4.08], "r²SCAN+rVV10": [-3.61, -4.04, -4.12, -4.2], "optB88-vdW": [-3.52, -3.95, -4.04, -4.11], "RPBE": [-2.49, -2.91, -3.0, -3.07]}, "agreement": "The functionals agree on the sign at 300 °C, where they differ by up to 1.12 eV, or 30% of its mean size."}, "H2O": "none"}, "decomposition_in_the_gas": {"method": "Single points in Gaussian bases in our DFT code, on PBE0-D3(BJ) structures, for the single steps that a search with the learned potential OrbMol-v2 found likeliest. Saddles have transition-state theory's rates, and bonds that break without one a ceiling, from rejoining at every collision. The rates are for 10 Pa of the vapour in 100 Pa of N2, and are forward ones alone, so less is lost where the products rejoin. Surfaces, chains and routes of several steps aren't counted, and can be far faster. Against 5 measured rates of silanes' and aluminium alkyls' eliminations at high pressure, the rates were off by a mean factor of 18.1 in ωB97M-V, 19.8 in PBE0-D3(BJ) and 86.0 in r²SCAN-D4. As free-energy barriers, in ωB97M-V, 8 differences between them of over 0.2 eV (0.68 on average) were 29% off, and 100% had the right sign. So ωB97M-V missed our pass mark (tenfold, with differences under 50% off and 85% right in sign). No transition metal's rate was checked, nor the slowing at low pressure. These rates aren't in the simulation.", "RhCp(CO)2": {"fastest_at_400_°C": "RhCp(CO)2 → RhCp(CO) + CO", "log10 of a ceiling on the calculated channels' forward rate per second at 200, 300 and 400 °C": {"ωB97M-V": [-5.1, -1.1, 1.8], "PBE0-D3(BJ)": [-8.3, -3.7, -0.5], "r²SCAN-D4": [-9.8, -5.0, -1.6], "ωB97M(2)": [-7.9, -3.4, -0.2], "CCSD(T)": [-7.0, -2.6, 0.5]}}, "H2O": {"fastest_at_400_°C": "H2O → OH + H", "log10 of a ceiling on the calculated channels' forward rate per second at 200, 300 and 400 °C": {"ωB97M-V": [-45.4, -36.0, -29.4], "PBE0-D3(BJ)": [-44.1, -35.0, -28.5], "r²SCAN-D4": [-44.1, -34.9, -28.5], "ωB97M(2)": [-45.7, -36.3, -29.6], "CCSD(T)": [-45.7, -36.3, -29.6]}}}}, "simulated_growth": {"about": "Simulated every 25 °C. Growth is the metal's atoms a nm² in the last cycle, and counts from 0.15. It's unlimited, as in chemical vapour deposition, if it's over 30 or if a dose of the precursor by itself still deposits over a quarter as much after 200 to 1,900 s of it, on the shared steps, which lack any traps or routes that this cycle's add. That deposit may then still be changing, by tenfold or more. What one reactant deposits otherwise is named at about that share, and etching is a net loss of the metal. Such rates assume an endless supply of gas. Self-limited growth needn't be saturated, since the cycle may clear the residues that stop a reactant by itself. A window is where growth is self-limited, the metal's share of the deposit is within 9 at.% of the film's, the precursor doesn't go on depositing with its residues, and no foreign solid is named. One is named only if it's favoured at the end of every dose (in unlimited growth, of the precursor's), among the elements and the incomplete set of compounds, nearly all binary, that were calculated. The face also has to hold over one atom a nm² of each of its foreign elements, even if only in whole ligands, so a solid may be favoured within a window too. Of several, the one that gains most for each of its atoms is named, though another may be more stable. Where the cycles swing, and no solid passes that test in all of them, one that passes it in over half of them is named. All four functionals put every checked deposition from a halide, a carbonyl or RuO4 too far uphill, by about half of its enthalpy's mean size, so a lack of growth, or etching, may be false even where they agree.", "doubt": "As the precursor lands, a ligand already lets go of much of its hold on the metal, so its binding includes that, and its first barriers aren't those of the whole molecule. Whether a search finds such a form is partly chance, and can make similar precursors' binding differ by over 2 eV. The precursor's carbon has no sink in the model's main runs, so any that stays shuts the face, and limits the growth by assumption. A lack of deposition by the precursor alone, or a window's upper end, is therefore no sign that it's stable. In the other limit, if its carbon can also become graphite with no barrier, which may be too easy, the precursor alone first goes on depositing at 250 °C in rev-vdW-DF2. Only bare C atoms and chains become graphite, so any other fragments can jam the face, and delay that by over 100 K. Near or below the simulated amounts of O*, DFT's layers rebuild the face or react, so their saturation is unsure, and a real face may go on reacting. Whether rev-vdW-DF2 has a window rests on which adsorbates are assumed to crowd each other.", "rev-vdW-DF2": {"outcomes": {"50 to 200 °C": "no growth of Rh, with solid C favoured", "225 to 650 °C": "self-limited growth"}, "°C": [100, 150, 200, 250, 300, 350, 400], "Rh in a cycle": [0, 0, 0, 2.2, 4.1, 3.6, 3.5], "Rh from the precursor alone, with no sink for its carbon": [0, 0, 0, 0, 0, 0, 0], "Rh from the precursor alone, if its residues can form solids, and its carbon graphite, with no barrier": [0, 0.027, 0.024, 2.4, 43, 60, 72], "still_changing_in_the_last_cycle": "200 °C", "earlier_cycles_that_did_grow_where_the_last_doesn't,_if_ten_or_more": {"200 °C": 33}, "C left in broken ligands by its first dose": [7.2, 17, 17, 17, 17, 16, 16], "at_200_°C_where_the_cycles_give_no_growth": {"left_on_each_nm2": {"O*": 8.2, "CCHCHC*": 4.5, "CCHCHCHC*": 0.14}, "most_limiting_step": "The face is still slowly filling with O, of which the doses remove less than they bring."}}, "r²SCAN+rVV10": {"outcomes": {"50 °C": "self-limited growth", "75 to 225 °C": "no growth of Rh, with solid C favoured", "250 to 650 °C": "self-limited growth"}, "°C": [100, 150, 200, 250, 300, 350, 400], "Rh in a cycle": [0, 0.0053, 0, 0.24, 2.7, 3.5, 3.4], "Rh from the precursor alone, with no sink for its carbon": [0.026, 0, 0, 0, 0, 0, 0], "Rh from the precursor alone, if its residues can form solids, and its carbon graphite, with no barrier": [0.015, 0.014, 0.025, 0.023, 14, 34, 40], "still_changing_in_the_last_cycle": "50 and 225 °C", "earlier_cycles_that_did_grow_where_the_last_doesn't,_if_ten_or_more": {"75 °C": 35}, "C left in broken ligands by its first dose": [7.2, 11, 16, 17, 17, 16, 16]}, "optB88-vdW": {"outcomes": {"50 to 175 °C": "no growth of Rh, with solid C favoured", "200 °C": "no growth of Rh", "225 to 650 °C": "self-limited growth"}, "°C": [100, 150, 200, 250, 300, 350, 400], "Rh in a cycle": [0, 0, 0.044, 3.6, 4.2, 3.8, 3.7], "Rh from the precursor alone, with no sink for its carbon": [0, 0, 0, 0, 0, 0, 0], "Rh from the precursor alone, if its residues can form solids, and its carbon graphite, with no barrier": [0, 0.03, 0.14, 4.9, 40, 83, 120], "still_changing_in_the_last_cycle": "175 °C", "earlier_cycles_that_did_grow_where_the_last_doesn't,_if_ten_or_more": {"200 °C": 21}, "C left in broken ligands by its first dose": [5.3, 17, 17, 17, 17, 17, 16], "at_200_°C_where_the_cycles_give_no_growth": {"left_on_each_nm2": {"O*": 7.8, "CCHCHC*": 4.5, "C*": 0.085, "CHC*": 0.073}, "most_limiting_step": "CCHCHC* → CHCHC* + C*, in the dose and purge of H2O. Its barrier on the bare face is 1.35 eV. Made ten times faster both ways, it raises the growth a few cycles later from 0.043 to 0.24, the most of 32 tried that pile up no residue. Over the last 20 of 200 more cycles the mean growth is 0.45 with that haste, and 0.043 without."}}, "RPBE": {"outcomes": {"50 to 225 °C": "no growth of Rh, with solid C favoured", "250 to 275 °C": "self-limited growth, with solid C favoured", "300 to 650 °C": "self-limited growth"}, "°C": [100, 150, 200, 250, 300, 350, 400], "Rh in a cycle": [0, 0, 0.019, 0.24, 1.7, 2.6, 2.1], "Rh from the precursor alone, with no sink for its carbon": [0, 0.0064, 0, 0, 0, 0, 0], "Rh from the precursor alone, if its residues can form solids, and its carbon graphite, with no barrier": [0.011, 0.028, 0.019, 3.8, 49, 130, 900], "C left in broken ligands by its first dose": [5.2, 11, 13, 13, 12, 12, 9.6], "at_225_°C_where_the_cycles_give_no_growth": {"left_on_each_nm2": {"C*": 5.8, "O*": 5.2, "CCHCHC*": 0.63}, "most_limiting_step": "C* + O* → CO*, in the dose and purge of H2O. Its barrier on the bare face is 1.67 eV. Made ten times faster both ways, it raises the growth a few cycles later from 0.062 to 0.25, the most of 33 tried that pile up no residue. Over the last 20 of 200 more cycles the mean growth is 0.22 with that haste, and 0.06 without."}}, "rev-vdW-DF2, if every adsorbate crowds every other": {"50 to 550 °C": "no growth of Rh, with solid C favoured", "575 to 650 °C": "self-limited growth, with solid C favoured"}}, "one_simulated_cycle": {"about": "Cycle 3 of rev-vdW-DF2's simulation at 325 °C, on each nm². Only the largest amounts are given.", "doses": [{"dose": "RhCp(CO)2", "gases_given_off_less_taken_up": {"CO2(g)": 5.7, "RhCp(CO)2(g)": -3.8, "H2(g)": 2.7, "CO(g)": 2.3, "H2O(g)": 2.2, "CpH(g)": 0.49}, "left_after_its_purge": {"C*": 3.6, "CCHCHC*": 1.6, "CHCCHC*": 1.5, "O*": 0.2, "CHC*": 0.1}}, {"dose": "H2O", "gases_given_off_less_taken_up": {"H2(g)": 44, "H2O(g)": -40, "CO2(g)": 16, "CO(g)": 0.0098}, "left_after_its_purge": {"O*": 8.3}}]}, "simulated_window_up_to_400_°C": {"rev-vdW-DF2": "225 to 400 °C", "r²SCAN+rVV10": "50 and 250 to 400 °C", "optB88-vdW": "225 to 400 °C", "RPBE": "300 to 400 °C", "agreement": "All have one, and share 300 to 400 °C.", "rev-vdW-DF2, if every adsorbate crowds every other": "none", "what the precursor's own deposition leaves of each window if its carbon can also become graphite with no barrier": {"rev-vdW-DF2": "225 °C", "r²SCAN+rVV10": "50 and 250 °C", "optB88-vdW": "none", "RPBE": "none"}, "caveat": "Within rev-vdW-DF2's window, a long dose of the precursor by itself favours solid C. It might go on decomposing on that solid, which the model can't show, so a real window may end far lower.", "solids_within_a_cycle": "At 325 °C rev-vdW-DF2 favours solid C after RhCp(CO)2, by 0.81 eV an atom. The model keeps such atoms on top, for another dose to remove, so a real film may be less pure, or that solid.", "self-limited growth, without the window's other conditions": {"rev-vdW-DF2": "225 to 400 °C", "r²SCAN+rVV10": "50 and 250 to 400 °C", "optB88-vdW": "225 to 400 °C", "RPBE": "250 to 400 °C"}}}